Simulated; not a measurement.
{"formula": "Si3P4", "space_group": "P-43m", "property": "relaxed structure and formation energy", "method": {"name": "r²SCAN", "program": "dft", "known_error": "On compounds other than oxides and halides in our tests, it missed measured formation enthalpies by 0.06 eV per atom and volumes by 1.6% on average. Its competing phases and elements may have used any of our builds. Put on one zero, their energies agreed within 0.13 meV per atom in nine of ten, but about one magnetic run in fifty ended in another state."}, "notes": ["A learned potential took the relaxation's first steps, and DFT finished it. No distortion of lower symmetry was looked for, except any that an order of spins or orbitals brings, so the crystal may be unstable against one.", "The hull is built from a list of measured and predicted phases of these elements, in the same method. Most of those were relaxed by a learned potential and then loosely by DFT, which in a few left the potential's cell as it was.", "The formation energy is relative to diamond Si and black P (measured enthalpies usually start from red P or else from white P, which lies higher).", "Our list of phases has no other structure of this formula, so none was compared."], "caution": "Some of these results are doubtful; see the notes after them.", "values": {"formation_energy_eV_per_atom": -0.14, "energy_above_hull_meV_per_atom": 31, "cohesive_energy_eV_per_atom": 4.08, "band_gap_eV": 0.61, "gap_is_direct": false, "least_direct_gap_eV": 0.72, "density_g_per_cm3": 2.63, "volume_Å3_per_atom": 18.76, "magnetic_order": "none", "dimensions_of_bonding": 3, "is_polar": false, "nearest_neighbours_Å": {"Si–P": 2.27}, "neighbours": {"Si": "4 P at 2.27 Å [SiP₄ tetrahedron, angles 105 to 119°]", "P": "3 Si at 2.27 Å"}, "shortest_distances_of_other_pairs_Å": {"Si–Si": 3.59}, "lowest_mixture_of_other_formulas": [{"formula": "SiP", "space_group": "Cmc2_1", "share_of_atoms": 0.571, "formation_energy_eV_per_atom": -0.182, "structure_is_from": "the Materials Project"}, {"formula": "SiP2", "space_group": "Pbam", "share_of_atoms": 0.429, "formation_energy_eV_per_atom": -0.158, "structure_is_from": "the Materials Project"}], "energy_above_that_mixture_meV_per_atom": 31}, "structure": {"cell": {"a": 5.083}, "sites": [["Si", "3c", 0, 0.5, 0.5], ["P", "4e", 0.2274, 0.2274, 0.2274]], "relaxed_in": "r²SCAN", "before_relaxation": {"source": "a calculated one from the Alexandria database", "space_group": "P-43m", "cell": {"a": 5.091}, "sites": [["Si", "3c", 0, 0.5, 0.5], ["P", "4e", 0.2244, 0.2244, 0.2244]]}}, "notes_on_the_results": {"notes": ["With a gap as narrow as this crystal's, r²SCAN can put the wrong valley lowest, as it does in Ge.", "Through its 4 P, Si shares corners with 8 Si (Si–P–Si 104°).", "The relaxed crystal is itself among the listed phases, one from Alexandria.", "No moments survive from a start with parallel spins.", "The band gap is indirect, from R to Γ. The least direct gap lies at Γ.", "At its size, the gap in r²SCAN is typically 20 to 40% too narrow, by our tests, and can be under half the real one."]}, "run_times": {"relaxation_and_ground_state": ["The learned potential PET-MAD, first guess at the structure, which DFT may not use (7 atoms): 11 s on 4 vCPUs (AMD EPYC).", "r²SCAN single point, 2 runs (7 atoms): 4 s (500 k-points) and 5 s (5×5×5 k-mesh, spin-polarised) on 4 vCPUs.", "r²SCAN relaxation (7 atoms, 128 k-points, 5 steps): 6 s on 4 vCPUs (Intel Xeon 6975P-C).", "r²SCAN single point with band energies, 2 runs (7 atoms, 256 k-points): 3 s (bands at 13 k-points) and 4 s (bands at 45 k-points) on 4 vCPUs (AMD EPYC 9R45).", "Together these used 2.2 vCPU-minutes."]}}